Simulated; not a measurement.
{"formula": "Sr2IrAuAl4", "space_group": "Amm2", "property": "orbital make-up of the electronic states", "method": {"name": "r²SCAN, with Löwdin's projections of the states", "program": "our DFT code", "known_error": "In our tests on 61 crystals, our DFT code and VASP agreed within 0.05 eV on a centre and 1 point on a share nine times in ten, but another choice of orbitals often changes a share by 10 to 60% of itself, and typically moves a centre by 0.1 eV, or by 0.3 for an early metal's d and 0.7 for a metal's p."}, "notes": ["Our DFT code projects the states on free atoms' orbitals, made orthogonal by Löwdin's method, and our own script averages over energy, so counts and shares are approximate.", "A shell's centre is the mean energy of the middle 80% of its filled states, over all its element's atoms, and its marks are the means around their 10% and 90% points. Its count includes its share of the bonds, so a formally empty shell has one too.", "Energies are from the Fermi level, and states are counted down to −12 eV, or −17 for Al 3p. A shell may have gaps between its marks, so its centre is a mean and needn't be a level. Weight in a distant band can pull a mark far out, and the centre too.", "Densities of states are of both spins, and are converged to about 5%, except beside narrow peaks and in dips. Those at the Fermi level are averaged over about 0.1 eV, so beside a steep edge they take in its tail.", "The rest of the states lies in shells that aren't named, such as most elements' outer s, or in no orbital, as between the atoms. Most metals' empty p shells aren't projected on, so their neighbours' counts and shares take in part of that weight.", "The empty d shell of Sr is projected on for the shares, and not for the counts.", "The d shell of Sr is wide enough to take in part of the neighbours' states, so its weight at the Fermi level can be too high.", "These states are calculated without spin–orbit coupling, which would split Au 5d and Ir 5d."], "values": {"filled_shells": {"Ir 5d": {"electrons_per_atom": 8.4, "centre_eV": -2.88, "lower_mark_eV": -4.5, "upper_mark_eV": -1.3}, "Au 5d": {"electrons_per_atom": 9.6, "centre_eV": -5.78, "lower_mark_eV": -6.7, "upper_mark_eV": -4.6}, "Al 3p": {"electrons_per_atom": 2.5, "centre_eV": -2.86, "lower_mark_eV": -6.8, "upper_mark_eV": -0.5}}, "states_at_the_fermi_level_per_eV_per_atom": 0.44, "mean_states_per_eV_per_atom_in_ranges_from_the_fermi_level": {"−1.5 to 0 eV": 0.51, "−0.3 to 0 eV": 0.44, "0 to 0.3 eV": 0.44, "0 to 1.5 eV": 0.33}, "shares_at_the_fermi_level_percent": {"Al 3p": 47, "Sr 4d": 27, "Ir 5d": 11, "Au 5d": 2, "the rest": 13}, "states_at_the_fermi_level_per_eV_per_atom_of_its_element": {"Sr 4d": 0.48, "Ir 5d": 0.38, "Au 5d": 0.066, "Al 3p": 0.42}}, "structure": {"cell": {"a": 7.4, "b": 4.238, "c": 11.562}, "sites": [["Sr", "2a", 0, 0, 0], ["Sr", "2b", 0.5, 0, 0.0981], ["Ir", "2a", 0, 0, 0.2667], ["Au", "2b", 0.5, 0, 0.825], ["Al", "4c", 0.1803, 0, 0.7282], ["Al", "4c", 0.301, 0, 0.3686]], "relaxed_in": "r²SCAN", "starting_structure": "a calculated one from the Open Quantum Materials Database"}, "ground_state": {"method": "r²SCAN", "program": "our DFT code", "energy_above_hull_meV_per_atom": 32, "magnetic_order": "none"}, "notes_on_the_results": {"notes": ["Within 1.5 eV of the Fermi level the density of states, per eV and atom and averaged over about 0.1 eV, is highest (0.66) at −0.95 eV. Within 1.5 eV of the Fermi level it is lowest (0.23) at +1.30 eV."]}, "run_times": {"this_property": ["Our DFT code, r²SCAN single point with density of states, 2 runs (8 atoms, 405 k-points, 2,601-point k-mesh for the density of states): 25 to 38 s each on 16 vCPUs (AMD EPYC).", "Of these, the runs added for the analysis of the shells (methods run: r²SCAN) used 6.7 vCPU-minutes.", "Of these, the runs added for the analysis of the Fermi level (methods run: r²SCAN) used 10 vCPU-minutes.", "A calculation may also rest on runs that weren't added for it."]}}